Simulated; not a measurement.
{"formula": "Ag6NiCl12", "space_group": "R-3", "property": "Bader charges", "method": {"name": "r²SCAN+U+rVV10 (U = 2.4 eV on Ni), with Bader's analysis of the density", "program": "our DFT code", "known_error": "In our tests on over 100 crystals, our DFT code's and VASP's mean charges of an element differed by 0.01 e in the median, and by about 0.3 e at most, in perchlorates, where our DFT code's match a calculation with all the electrons."}, "notes": ["Sites are numbered by element in the order of the structure's list, and are given only where an element's atoms differ by 0.05 e or more.", "A Bader charge is not an oxidation state: in a salt it's usually smaller, and in an alloy it also counts how the atoms share the space.", "Our own script averages the atoms' charges, and gives any maximum of the density on a bond between two like atoms of a non-metal or metalloid to those atoms.", "Electrons between the atoms, as in an electride, count as an atom's unless the density has a maximum there.", "The remaining notes are on the crystal's structure and ground state.", "r²SCAN+U+rVV10 can choose the wrong magnetic order, or give one to a crystal that really has none."], "caution": "The crystal's structure or ground state is in some doubt; see the notes after the results.", "values": {"mean_charges_e": {"Ag": 0.78, "Ni": 1.18, "Cl": -0.49}, "charges_of_unlike_sites_e": {"Cl1": -0.43, "Cl2": -0.55}, "mean_basin_volumes_Å3": {"Ag": 18.1, "Ni": 10.0, "Cl": 25.3}}, "structure": {"cell": {"a": 11.068, "c": 11.949}, "sites": [["Ag", "18f", 0.0325, 0.2683, 0.664], ["Ni", "3a", 0, 0, 0], ["Cl", "18f", 0.0126, 0.1903, 0.3731], ["Cl", "18f", 0.0011, 0.1781, 0.8849]], "relaxed_in": "r²SCAN+U+rVV10 (U = 2.4 eV on Ni)", "starting_structure": "a calculated one from the Alexandria database"}, "ground_state": {"method": "r²SCAN+U+rVV10", "program": "our DFT code", "energy_above_hull_meV_per_atom": 44, "magnetic_order": "ferromagnetic", "kind_of_order_is_decided_in_this_method": false}, "notes_on_the_results": {"notes": ["The remaining notes are on the crystal's structure and ground state.", "The crystal's relaxation moved far from the starting structure.", "The crystal's strongest bonds, judged by their lengths, formed layers before its relaxation, and now form a three-dimensional network.", "The magnetic order is undecided, since the lowest states are too close to rank with confidence.", "The crystal comes out as a metal with its U, which suits insulators: a U favours moments, and an order of charges or orbitals that would open a gap can be missed."]}, "run_times": {"this_property": ["Our DFT code, r²SCAN+U+rVV10 single point with Bader charges (19 atoms, 250 k-points, spin-polarised): 2.0 min on 16 vCPUs (Intel Xeon)."]}}